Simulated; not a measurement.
{"formula": "NaCdAs", "space_group": "Pnma", "property": "point defect", "of": {"defect": "Na on Cd's site"}, "method": {"name": "HSE06 supercell at one k-point, with the atoms held where r²SCAN left them after a search in PBEsol, and corrected for its size", "program": "VASP 6.6.1, with our DFT code for the band gap and the permittivities, and pydefect 0.10.1 for the correction", "known_error": "This sort of defect wasn't checked systematically, but donors' levels deeper than 0.1 eV were 0.3 eV from measured ones on average, and anion vacancies' 0.5 eV; those tests had no host whose gap r²SCAN closes."}, "notes": ["Charges from +1 to −1 were calculated, in a supercell of 48 atoms whose images lie 11.1 Å apart. There, at one mean-value k-point, away from Γ, VASP relaxed eight defect structures with PBEsol, and then, with r²SCAN, the best at each charge that the defect held. A relaxation stops, often at its first step in the second functional, once it is predicted to gain under 4 meV more in the first or 8 meV in the second, and that gain is counted. One that runs out of steps may have up to 50 meV left. The size correction (after Kumagai and Oba) uses a static permittivity of 22, from our DFT code's perturbation theory with r²SCAN. That functional gives this crystal a direct gap of only 0.09 eV, so the permittivity is a rough one, from a coarse k-mesh that avoids the points of high symmetry.", "Only the nearest neighbours are listed, so longer bonds may be left out.", "A shallow level's depth isn't the hybrid's own, since the model takes its mass and permittivity from the study in r²SCAN."], "caution": "Some of these results are doubtful; see the notes after them.", "values": {"host_band_gap_eV": 0.23, "stable_charges": [0, -1], "transition_levels": [{"charges": "0/-1", "above_valence_band_eV": 0.02, "below_conduction_band_eV": 0.22, "kind": "shallow acceptor"}]}, "structure": {"cell": {"a": 7.549, "b": 4.461, "c": 8.071}, "sites": [["Na", "4c", 0.018, 0.25, 0.1741], ["Cd", "4c", 0.1507, 0.25, 0.5749], ["As", "4c", 0.2782, 0.25, 0.8912]], "relaxed_in": "r²SCAN", "starting_structure": "a measured one from the Crystallography Open Database"}, "ground_state": {"method": "r²SCAN", "program": "our DFT code", "energy_above_hull_meV_per_atom": 0, "magnetic_order": "none"}, "notes_on_the_results": {"notes": ["VASP then ran HSE06 on two of the defect's structures and on the perfect cell, with the atoms held. Those are the states that were stable in r²SCAN or might become so, and the hybrid hasn't tested any other charge. The valence-band top is the perfect cell's highest level, moved by r²SCAN's step from its k-point to the true top, and the gap of 0.2 eV is HSE06's by our DFT code.", "As the Fermi level rises through the gap, the defect's charge goes from 0 to −1. (0/−1) is shallow: no deeper state of its hole was found, and a hydrogen-like model with a calculated band mass of 0.67 free-electron masses binds it by roughly 0.019 eV. No positive state was found to be stable in the gap.", "Counting from the valence-band top, the study from r²SCAN's energies, in the same gap, has (0/−1) shallow, about 0.019 eV from the valence-band top by a hydrogen-like model.", "At a charge of −1, it has 4 As at 2.81 to 2.93 Å, 3 Na at 3.25 to 3.37 Å and 2 Cd at 3.29 to 3.32 Å, where Cd had 4 As at 2.73 to 2.82 Å, 3 Na at 3.27 to 3.39 Å and 2 Cd at 3.41 Å.", "In HSE06 some of the charge is in a band at a charge of 0, so that state is left out.", "These further numbers aren't settled. A state at a charge of 0 isn't counted, since some of the charge is in a band. If it is counted, then by HSE06's own states, at 0 and −1, (0/−1) lies 0.04 eV above the valence-band top. The energy of so spread a hole depends on the cell. At its one k-point, the perfect crystal's highest filled level lies 0.19 eV below the valence-band top, and the hole gains up to 0.12 eV by exchange with itself.", "The remaining notes are on the crystal's structure and ground state.", "Learned potentials relaxed some other structures of this formula and put them higher, and DFT didn't calculate them, so one may still be lower.", "In r²SCAN, a gap as narrow as this crystal's is often half the real one, or less."]}, "run_times": {"this_property": ["Our DFT code, r²SCAN single point (12 atoms, 45 k-points): 13 s on 4 vCPUs (AMD EPYC).", "Our DFT code, HSE06 single point (12 atoms, 54 k-points): 41 s on 16 vCPUs (AMD EPYC).", "Our DFT code, HSE06 single point with band energies, 2 runs (12 atoms, 54 k-points, bands at 4 k-points): 80 to 98 s each on 16 vCPUs (AMD EPYC).", "Our DFT code, r²SCAN single point with band energies (12 atoms, 72 k-points, bands at 4 k-points): 19 s on 4 vCPUs (Intel Xeon).", "Our DFT code, r²SCAN DFPT permittivity and Born charges with their ground state (12 atoms, 45 k-points): 3.4 min on 16 vCPUs (AMD EPYC).", "Our DFT code, r²SCAN DFPT Γ-point phonons with their ground state (12 atoms, 45 k-points): 11 min on 16 vCPUs (AMD EPYC).", "pydefect, finite-size charge corrections, 8 runs: 2 s each on 4 vCPUs, summing to 16 s.", "Its runs, timed or not, include those on the perfect crystal, and the semilocal search for the defect's structures."]}}